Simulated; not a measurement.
{"formula": "Pd3Au2Sn8", "space_group": "Cmmm", "property": "electric field gradients and quadrupole couplings", "method": {"name": "r²SCAN", "program": "our DFT code", "known_error": "These runs use's own PAW data, which differ from the ground state's."}, "notes": ["The gradients are for atoms at rest. Vzz is the tensor's principal value of largest size. A coupling is the size of eQVzz/h, for the isotope's tabulated quadrupole moment Q (Stone, IAEA, INDC(NDS)-0833, 2021). A site's number counts its element's sites in the structure's order.", "Spin–orbit coupling is left out, which can move the gradients at and beside Au and Sn. In our tests it moved some heavy elements' by next to nothing, and Bi's in Bi₂Se₃ by over half.", "The remaining notes are on the crystal's structure and ground state.", "r²SCAN puts grey tin, the reference for Sn, about 0.1 eV per atom too far below white tin, the metal (against the real difference in Mehl et al., arXiv:2010.07168). So a metal's formation energy can be about 0.1 eV too high for each Sn atom, as our fit to measured intermetallics also finds, with a wide scatter. That changes its energy above the hull only where elemental Sn is a competing phase."], "caution": "Some of these results are doubtful; see the notes after them.", "structure": {"cell": {"a": 9.39, "b": 13.767, "c": 4.593}, "sites": [["Pd", "2a", 0, 0, 0], ["Pd", "4h", 0.2489, 0, 0.5], ["Au", "4i", 0, 0.2562, 0], ["Sn", "4j", 0, 0.1249, 0.5], ["Sn", "4j", 0, 0.3849, 0.5], ["Sn", "8p", 0.249, 0.123, 0]], "relaxed_in": "r²SCAN", "starting_structure": "a calculated one from the Alexandria database"}, "values": {"sites": {"Pd1": {"Vzz_1e21_V_per_m2": 3.21, "asymmetry": 0.14, "isotope": "105Pd", "quadrupole_coupling_size_MHz": 51.3, "highest_NQR_line_MHz": 15.3}, "Pd2": {"Vzz_1e21_V_per_m2": -1.17, "asymmetry": 0.11, "isotope": "105Pd", "quadrupole_coupling_size_MHz": 18.7, "highest_NQR_line_MHz": 5.59}, "Au": {"Vzz_1e21_V_per_m2": 2.59, "asymmetry": 0.67, "Vzz_axis": "along b", "isotope": "197Au", "quadrupole_coupling_size_MHz": 34.3, "highest_NQR_line_MHz": 18.4}, "Sn1": {"Vzz_1e21_V_per_m2": 1.85, "asymmetry": 0.39}, "Sn2": {"Vzz_1e21_V_per_m2": 4.57, "asymmetry": 0.76}, "Sn3": {"Vzz_1e21_V_per_m2": 5.53, "asymmetry": 0.03}}}, "ground_state": {"method": "r²SCAN", "program": "our DFT code", "energy_above_hull_meV_per_atom": 132, "magnetic_order": "none"}, "notes_on_the_results": {"notes": ["At Au, a coarser mesh of k-points changes the gradient by 16%.", "By Löwdin's projections in our DFT code, Au's d orbitals hold 9.61 electrons, and dxy + dx²−y² − (dxz + dyz)/2 − dz² is +0.01, with z along the axis of Vzz. These counts move charge from anions to cations, so they compare only between sites with like neighbours, and to about 0.03 electron. A positive imbalance makes Vzz more positive, but uneven p orbitals, which aren't counted, often outweigh it.", "The gradient at Pd1 and Pd2 is what is left of large parts that cancel. In our repeats of gradients over 0.3 × 10²¹ V/m² that passed our other checks, our DFT code's and VASP's sizes differed by over a quarter at 3 of 36 sites of Pd.", "The gradient at Au is less sure than the known error says. Those of linear gold(I) were 11 to 38% too small, and those of square-planar gold(III) up to 1.9 mm/s off, most of all where the measured one is near zero.", "At Pd1, Pd2, Sn1, Sn2 and Sn3, a coarser mesh of k-points may change the gradient by up to a quarter, or by 0.04 × 10²¹ V/m² where it is small.", "The remaining notes are on the crystal's structure and ground state.", "The crystal's relaxation began in space group P2/m with 13 atoms in the primitive cell, and ended within 0.03 Å of the higher symmetry of space group Cmmm."]}, "run_times": {"this_property": ["Our DFT code, r²SCAN single point with electric field gradients (13 atoms, 616 k-points): 45 s on 16 vCPUs (Intel Xeon).", "Our DFT code, r²SCAN single point with electric field gradients on a coarser k-mesh as a check (13 atoms, 288 k-points): 1.9 min on 4 vCPUs (Intel Xeon).", "Our DFT code, r²SCAN single point (13 atoms, 288 k-points): 44 s on 16 vCPUs (Intel Xeon).", "Together these used 31 vCPU-minutes."]}}